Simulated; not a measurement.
{"formula": "ScIr4Ge2", "space_group": "P4_2/mnm", "property": "relaxed structure and formation energy", "method": {"name": "r²SCAN", "program": "our DFT code", "known_error": "On alloys and other crystals with few anions or none in our tests, it missed measured formation enthalpies by 0.05 eV per atom and volumes by 1.5% on average. Its competing phases and elements may have used any of our builds. Put on one zero, their energies agreed within 0.13 meV per atom in nine of ten, but about one magnetic run in fifty ended in another state."}, "notes": ["A learned potential took the relaxation's first steps, and DFT finished it. No distortion of lower symmetry was looked for, except any that an order of spins or orbitals brings, so the crystal may be unstable against one.", "The values with spin–orbit coupling rest on a further run, with no atom moved. All the others leave it out. In our tests on six compounds, our DFT code and VASP differed by 0.01 eV per atom on average in the coupling's effect on the formation energy.", "The hull is built from a list of measured and predicted phases of these elements, in the same method. Most of those were relaxed by a learned potential and then loosely by DFT, which in a few left the potential's cell as it was.", "In our tests the cohesive energies of 22 transition metals missed by 0.4 eV per atom on average, and a compound carries its elements' errors in proportion.", "The states at the Fermi level are averaged over about 0.1 eV.", "The formation energy is relative to hcp Sc (ferromagnetic in r²SCAN, unlike the real metal; the moments lower that metal by about 40 meV per Sc atom), fcc Ir and diamond Ge.", "Our list of phases has no other structure of this formula, so none was compared."], "values": {"formation_energy_eV_per_atom": -0.469, "energy_above_hull_meV_per_atom": 148, "cohesive_energy_eV_per_atom": 6.22, "band_gap_eV": 0.0, "states_at_fermi_level_per_eV_per_atom": 0.46, "unenhanced_sommerfeld_coefficient_mJ_per_K2_per_mol_of_atoms": 1.09, "density_g_per_cm3": 14.23, "volume_Å3_per_atom": 15.99, "magnetic_order": "none", "formation_energy_with_spin_orbit_eV_per_atom": -0.456, "band_gap_with_spin_orbit_eV": 0.0, "states_at_fermi_level_with_spin_orbit_per_eV_per_atom": 0.46, "dimensions_of_bonding": 3, "is_polar": false, "nearest_neighbours_Å": {"Ir–Ge": 2.44, "Sc–Ge": 2.9}, "neighbours": {"Sc": "6 Ge (2 at 2.90 and 4 at 3.14 Å) and 12 Ir (8 at 3.25 and 4 at 3.47 Å)", "Ir": "3 Ge (1 at 2.44 and 2 at 2.50 Å), 6 Ir (1 at 2.73, 4 at 2.74 and 1 at 2.82 Å) and 3 Sc (2 at 3.25 and 1 at 3.47 Å)", "Ge": "6 Ir (2 at 2.44 and 4 at 2.50 Å) and 3 Sc (1 at 2.90 and 2 at 3.14 Å)"}, "shortest_distances_of_other_pairs_Å": {"Sc–Sc": 3.88, "Ge–Ge": 3.88}, "lowest_mixture_of_other_formulas": [{"formula": "Sc4Ir7Ge6", "space_group": "Im-3m", "share_of_atoms": 0.45, "formation_energy_eV_per_atom": -0.927, "structure_is_from": "the Materials Project"}, {"formula": "ScIr7", "space_group": "Fm-3m", "share_of_atoms": 0.296, "formation_energy_eV_per_atom": -0.389, "structure_is_from": "Alexandria"}, {"formula": "IrGe", "space_group": "Pnma", "share_of_atoms": 0.254, "formation_energy_eV_per_atom": -0.335, "structure_is_from": "the Materials Project"}], "energy_above_that_mixture_meV_per_atom": 148}, "structure": {"cell": {"a": 7.592, "c": 3.884}, "sites": [["Sc", "2a", 0, 0, 0], ["Ir", "8i", 0.1642, 0.5727, 0], ["Ge", "4f", 0.2696, 0.2696, 0]], "relaxed_in": "r²SCAN", "before_relaxation": {"source": "a guess, made by putting other elements into a known structure and scaling its cell", "space_group": "P4_2/mnm", "cell": {"a": 7.597, "c": 3.873}, "sites": [["Sc", "2a", 0, 0, 0], ["Ir", "8i", 0.1598, 0.5765, 0], ["Ge", "4f", 0.2734, 0.2734, 0]]}}, "notes_on_the_results": {"notes": ["No lower state came from starting with parallel spins."]}, "run_times": {"relaxation_and_ground_state": ["The learned potential PET-MAD, first guess at the structure, which DFT may not use (14 atoms): 14 s on 4 vCPUs (AMD EPYC).", "Our DFT code, r²SCAN single point, 5 runs (14 atoms): from 20 s (160 k-points, light settings) to 42 s (400 k-points) on 4 vCPUs (Intel Xeon), summing to 2.8 min.", "Our DFT code, r²SCAN relaxation (14 atoms, 160 k-points, 6 steps): 9 s on 16 vCPUs (AMD EPYC).", "Our DFT code, r²SCAN single point with band energies (14 atoms, 192 k-points, bands at 119 k-points): 19 s on 16 vCPUs (AMD EPYC).", "Our DFT code, r²SCAN single point with density of states (14 atoms, 108 k-points, 864-point k-mesh for the density of states): 15 s on 16 vCPUs (Intel Xeon).", "Our DFT code, r²SCAN+SOC single point with density of states (14 atoms, 108 k-points, 864-point k-mesh for the density of states): 51 s on 16 vCPUs (Intel Xeon).", "Together these used 37 vCPU-minutes."]}}